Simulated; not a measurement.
{"formula": "MgTiZn2", "space_group": "Fm-3m", "property": "plasma frequency and Fermi velocity", "method": {"name": "r²SCAN", "program": "Our DFT code and BoltzTraP2 26.3.1", "known_error": "In our tests on 28 metals, its plasma frequencies missed the measured ones by 13% in the median and were mostly too high, most of all in the magnets Fe and FeSn, at 1.7 and 2.6 times the measured."}, "notes": ["BoltzTraP2 interpolated the bands from 1771 irreducible k-points. The sums over the Fermi surface are at 300 K, without spin–orbit coupling. The plasma frequency is Drude's, unscreened. All electrons are taken to have one mean free path λ, which isn't calculated. Correlations that make electrons heavier are left out."], "caution": "The crystal's structure or ground state is in some doubt; see the notes after the results.", "values": {"plasma_frequency_eV": 3.78, "rms_fermi_velocity_1e5_m_per_s": 4.64, "resistivity_times_mean_free_path_1e-16_ohm_m2": 16.5}, "structure": {"cell": {"a": 6.332}, "sites": [["Mg", "4a", 0, 0, 0], ["Ti", "4b", 0.5, 0.5, 0.5], ["Zn", "8c", 0.25, 0.25, 0.25]], "relaxed_in": "r²SCAN", "starting_structure": "a calculated one from the Open Quantum Materials Database"}, "ground_state": {"method": "r²SCAN", "program": "our DFT code", "energy_above_hull_meV_per_atom": 100, "magnetic_order": "none"}, "repeats": [{"of": "a sum over the Fermi surface", "report": ["Fermi surface at 300 K, on the structure that our DFT code relaxed, by BoltzTraP2 on VASP's bands in r²SCAN without spin–orbit coupling.", "The plasma frequency is 3.84 eV in all directions. The root-mean-square velocity is 4.77 × 10⁵ m/s. On its own k-mesh and at 300 K, this sum has 0.39 states per eV and atom at the Fermi level.", "With one mean free path for all electrons, the resistivity times that path is 16.6 × 10⁻¹⁶ Ω m² in all directions.", "Each run chooses its own uniform k-mesh, which here has 9,261 points, so part of any difference from another run may be the mesh's."], "run_times": {"this_calculation": ["BoltzTraP2, band interpolation and Boltzmann transport, 3 runs (4 atoms): from 5 s (2 bands, 120 irreducible k-points) to 7 s (3 bands, 286 irreducible k-points) on 4 vCPUs (Intel Xeon), summing to 18 s."]}}], "notes_on_the_results": {"notes": ["On their own k-mesh, these sums have 0.40 states per eV and atom at the Fermi level.", "The remaining notes are on the crystal's structure and ground state.", "Another structure of this formula, one from Alexandria in space group P4/mmm, lies 40 meV per atom below the crystal."]}, "run_times": {"this_property": ["Our DFT code, r²SCAN single point with band energies, 8 runs (4 atoms, 9×9×9 k-mesh): from 5 s (bands at 56 k-points) to 14 s (bands at 680 k-points) on 4 vCPUs (Intel Xeon), summing to 82 s.", "Our DFT code, r²SCAN single point with band energies (4 atoms, 9×9×9 k-mesh, bands at 1,771 k-points): 13 s on 16 vCPUs (Intel Xeon).", "BoltzTraP2, band interpolation and Boltzmann transport, 5 runs (4 atoms): from 5 s (2 bands, 120 irreducible k-points) to 42 s (3 bands, 1,771 irreducible k-points) on 4 vCPUs (Intel Xeon), summing to 71 s.", "Together these used 14 vCPU-minutes."]}}